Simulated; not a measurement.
{"formula": "Ta3Ni7", "space_group": "P-1", "property": "relaxed structure and formation energy", "method": {"name": "r²SCAN", "program": "dft", "known_error": "On alloys and other crystals with few anions or none in our tests, it missed measured formation enthalpies by 0.05 eV per atom and volumes by 1.5% on average. Its competing phases and elements may have used any of our builds. Put on one zero, their energies agreed within 0.13 meV per atom in nine of ten, but about one magnetic run in fifty ended in another state."}, "notes": ["A learned potential took the relaxation's first steps, and DFT finished it. No distortion of lower symmetry was looked for, except any that an order of spins or orbitals brings, so the crystal may be unstable against one.", "The values with spin–orbit coupling rest on a further run, with no atom moved. All the others leave it out.", "The hull is built from a list of measured and predicted phases of these elements, in the same method. Most of those were relaxed by a learned potential and then loosely by DFT, which in a few left the potential's cell as it was.", "In our tests the cohesive energies of 22 transition metals missed by 0.4 eV per atom on average, and a compound carries its elements' errors in proportion.", "The states at the Fermi level are averaged over about 0.1 eV.", "A label such as Ta1 counts that element's sites, in the structure's order.", "The formation energy is relative to bcc Ta and ferromagnetic fcc Ni.", "Our list of phases has no other structure of this formula, so none was compared."], "values": {"formation_energy_eV_per_atom": -0.309, "energy_above_hull_meV_per_atom": 21, "cohesive_energy_eV_per_atom": 5.95, "band_gap_eV": 0.0, "states_at_fermi_level_per_eV_per_atom": 0.63, "unenhanced_sommerfeld_coefficient_mJ_per_K2_per_mol_of_atoms": 1.48, "density_g_per_cm3": 12.72, "volume_Å3_per_atom": 12.45, "magnetic_order": "none", "formation_energy_with_spin_orbit_eV_per_atom": -0.314, "band_gap_with_spin_orbit_eV": 0.0, "states_at_fermi_level_with_spin_orbit_per_eV_per_atom": 0.63, "dimensions_of_bonding": 3, "is_polar": false, "nearest_neighbours_Å": {"Ni–Ni": 2.35, "Ta–Ni": 2.51}, "neighbours": {"Ta1": "12 Ni at 2.52 to 3.02 Å and 2 Ta at 3.19 and 3.22 Å", "Ta2": "10 Ni at 2.51 to 2.73 Å and 3 Ta (1 at 3.03 and 2 at 3.22 Å)", "Ta3": "11 Ni at 2.51 to 2.71 Å and 2 Ta at 3.19 and 3.22 Å", "Ni1": "6 Ni (2 at 2.41, 2 at 2.45 and 2 at 2.50 Å) and 6 Ta (2 at 2.64 and 4 at 2.70 Å) [icosahedron]", "Ni2": "6 Ni (2 at 2.46, 2 at 2.48 and 2 at 2.53 Å) and 6 Ta (2 at 2.64, 2 at 2.66 and 2 at 2.71 Å) [icosahedron]", "Ni3": "8 Ni at 2.35 to 2.86 Å and 4 Ta (3 at 2.52 to 2.57 and 1 at 3.02 Å)", "Ni4": "8 Ni at 2.39 to 2.86 Å and 4 Ta at 2.51 to 2.60 Å", "Ni5 and Ni8": "7 Ni at 2.37 to 2.77 Å and 5 Ta at 2.56 to 2.73 Å", "Ni6": "7 Ni at 2.35 to 2.88 Å and 4 Ta at 2.53 to 2.59 Å", "Ni7": "7 Ni at 2.45 to 2.88 Å and 5 Ta at 2.51 to 2.63 Å"}, "lowest_mixture_of_other_formulas": [{"formula": "TaNi3", "space_group": "I4/mmm", "share_of_atoms": 0.88, "formation_energy_eV_per_atom": -0.341, "structure_is_from": "the Materials Project"}, {"formula": "Ta2Ni", "space_group": "I4/mcm", "share_of_atoms": 0.12, "formation_energy_eV_per_atom": -0.253, "structure_is_from": "the Materials Project"}], "energy_above_that_mixture_meV_per_atom": 21}, "structure": {"cell": {"a": 6.278, "b": 6.41, "c": 7.443, "alpha": 103.16, "beta": 104.4, "gamma": 112.9}, "sites": [["Ta", "2i", 0.0066, 0.2247, 0.3576], ["Ta", "2i", 0.3435, 0.4712, 0.1271], ["Ta", "2i", 0.3948, 0.0503, 0.2728], ["Ni", "1a", 0, 0, 0], ["Ni", "1h", 0.5, 0.5, 0.5], ["Ni", "2i", 0.058, 0.2041, 0.767], ["Ni", "2i", 0.1162, 0.6735, 0.9591], ["Ni", "2i", 0.2282, 0.6815, 0.3998], ["Ni", "2i", 0.2602, 0.5584, 0.7041], ["Ni", "2i", 0.3176, 0.1296, 0.5906], ["Ni", "2i", 0.3983, 0.1192, 0.9401]], "relaxed_in": "r²SCAN", "before_relaxation": {"source": "a calculated one from the Open Quantum Materials Database", "space_group": "P-1", "cell": {"a": 6.349, "b": 6.451, "c": 7.458, "alpha": 103.1, "beta": 104.44, "gamma": 112.81}, "sites": [["Ta", "2i", 0.0079, 0.2271, 0.3609], ["Ta", "2i", 0.3412, 0.4686, 0.1233], ["Ta", "2i", 0.3947, 0.0503, 0.2732], ["Ni", "1a", 0, 0, 0], ["Ni", "1h", 0.5, 0.5, 0.5], ["Ni", "2i", 0.0527, 0.1992, 0.7622], ["Ni", "2i", 0.1158, 0.674, 0.9601], ["Ni", "2i", 0.2294, 0.6809, 0.4008], ["Ni", "2i", 0.2644, 0.5606, 0.7089], ["Ni", "2i", 0.3204, 0.1319, 0.5926], ["Ni", "2i", 0.3952, 0.1153, 0.938]]}}, "notes_on_the_results": {"notes": ["The relaxed crystal is itself among the listed phases, one from OQMD.", "No lower state came from starting with parallel or opposed spins."]}, "run_times": {"relaxation_and_ground_state": ["The learned potential PET-OMat, first guess at the structure, which DFT may not use (20 atoms): 15 s on 4 vCPUs (AMD EPYC).", "r²SCAN single point, 15 runs (20 atoms): from 34 s (48 k-points, spin-polarised) to 3.4 min (144 k-points, spin-polarised, light settings) on 4 vCPUs, summing to 25 min.", "r²SCAN relaxation (20 atoms, 180 k-points, 5 steps): 4 s on one H100 GPU.", "r²SCAN single point with band energies (20 atoms, 210 k-points, bands at 474 k-points): 4 s on one H100 GPU.", "r²SCAN single point with density of states (20 atoms, 80 k-points, 640-point k-mesh for the density of states): 2.0 min on 4 vCPUs (Intel Xeon Platinum 8488C).", "r²SCAN+SOC single point with density of states (20 atoms, 80 k-points, 640-point k-mesh for the density of states): 2.5 min on 16 vCPUs (AMD EPYC).", "Together these used 2.4 vCPU-hours and 9 s of an H100."]}}